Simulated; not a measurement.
{"formula": "ScMg4Zn5", "space_group": "P4/mmm", "property": "Bader charges", "method": {"name": "r²SCAN, with Bader's analysis of the density", "program": "our DFT code", "known_error": "In our tests on over 100 crystals, our DFT code's and VASP's mean charges of an element differed by 0.01 e in the median, and by about 0.3 e at most, in perchlorates, where our DFT code's match a calculation with all the electrons."}, "notes": ["Sites are numbered by element in the order of the structure's list, and are given only where an element's atoms differ by 0.05 e or more.", "A Bader charge is not an oxidation state: in a salt it's usually smaller, and in an alloy it also counts how the atoms share the space.", "Our own script averages the atoms' charges, and gives any maximum of the density on a bond between two like atoms of a non-metal or metalloid to those atoms.", "Electrons between the atoms, as in an electride, count as an atom's unless the density has a maximum there."], "caution": "The crystal's structure or ground state is in some doubt; see the notes after the results.", "structure": {"cell": {"a": 3.235, "c": 16.75}, "sites": [["Sc", "1a", 0, 0, 0], ["Mg", "2g", 0, 0, 0.2024], ["Mg", "2g", 0, 0, 0.4009], ["Zn", "1d", 0.5, 0.5, 0.5], ["Zn", "2h", 0.5, 0.5, 0.1044], ["Zn", "2h", 0.5, 0.5, 0.3016]], "relaxed_in": "r²SCAN", "starting_structure": "a calculated one from the Alexandria database"}, "values": {"mean_charges_e": {"Sc": 1.37, "Mg": 1.54, "Zn": -1.5}, "charges_of_unlike_sites_e": {"Zn1": -1.51, "Zn2": -1.43, "Zn3": -1.57}, "mean_basin_volumes_Å3": {"Sc": 12.5, "Mg": 6.4, "Zn": 27.4}}, "ground_state": {"method": "r²SCAN", "program": "our DFT code", "energy_above_hull_meV_per_atom": 61, "magnetic_order": "ferromagnetic", "kind_of_order_is_decided_in_this_method": false}, "notes_on_the_results": {"notes": ["The remaining notes are on the crystal's structure and ground state.", "The magnetic order is undecided, since the lowest states are too close to rank with confidence. DFT often gives a metal weak moments that the real one lacks, so this one's may not be real."]}, "run_times": {"this_property": ["Our DFT code, r²SCAN single point with Bader charges (10 atoms, 484 k-points, spin-polarised): 60 s on 4 vCPUs (AMD EPYC)."]}}